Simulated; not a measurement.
{"formula": "Ca8In2SiN4", "space_group": "Ibam", "property": "band gap under pressure", "method": {"name": "r²SCAN, from cells of slightly less and more volume with the shape and atoms relaxed, at 0 K", "program": "dft", "known_error": "In our tests of r²SCAN on nine mostly stiff crystals without moments, the gap's dE/d ln V was on average 1.0 eV from the measured one and its dE/dP 7 meV per GPa, though a soft crystal's error per GPa can be many times that."}, "caution": "Some of these results are doubtful; see the notes after them.", "values": {"gap_slope_with_pressure_meV_per_GPa": 26.4, "gap_slope_with_log_volume_eV": -1.25, "least_direct_gap_slope_with_log_volume_eV": -0.08, "hydrostatic_bulk_modulus_GPa": 47.2}, "structure": {"cell": {"a": 9.662, "b": 12.889, "c": 10.876}, "sites": [["Ca", "8f", 0.3051, 0, 0.25], ["Ca", "8g", 0, 0.2275, 0.25], ["Ca", "8j", 0.1073, 0.0759, 0], ["Ca", "8j", 0.2167, 0.8316, 0], ["In", "8j", 0.0493, 0.6143, 0], ["Si", "4a", 0, 0, 0.25], ["N", "16k", 0.1017, 0.0765, 0.3482]], "relaxed_in": "r²SCAN", "starting_structure": "a calculated one from the Open Quantum Materials Database"}, "ground_state": {"method": "r²SCAN", "program": "dft", "energy_above_hull_meV_per_atom": 0, "band_gap_eV": 0.28, "magnetic_order": "none"}, "notes_on_the_results": {"notes": ["With 1% less and more volume (steps of 0.01 in ln V), and the shape and atoms relaxed, the pressure changes by +0.48 and −0.46 GPa, which is a bulk modulus of 47.2 GPa. Each 1% of volume changes a by 0.36%, b by 0.37% and c by 0.27%.", "The r²SCAN gap changes by +12 meV when squeezed and by −13 meV when stretched, so dE/d ln V is −1.25 eV and dE/dP is 26.4 meV per GPa.", "The least direct gap changes by +1 meV when squeezed and by 0 meV when stretched, so its dE/d ln V is −0.08 eV and its dE/dP is 1.7 meV per GPa.", "A slope of under 1 eV in the volume is within the method's error, so even its sign is unsure.", "The remaining notes are on the crystal's structure and ground state.", "In r²SCAN, a gap as narrow as this crystal's is often half the real one, or less."]}, "run_times": {"this_property": ["r²SCAN relaxation in a fixed cell, 6 runs (30 atoms, 72 k-points): from 31 s (1 step) to 89 s (4 steps) on 16 vCPUs (Intel Xeon), summing to 5.8 min.", "r²SCAN single point with band energies, 3 runs (30 atoms, 45 k-points, bands at 54 k-points): 23 to 50 s each on 16 vCPUs, summing to 1.8 min.", "Together these used 2.0 vCPU-hours."]}}